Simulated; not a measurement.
{"formula": "Cs2PtF6", "space_group": "P-3m1", "property": "relaxed structure and formation energy", "method": {"name": "r²SCAN", "program": "our DFT code", "known_error": "On oxides and halides in our tests, it missed measured formation enthalpies by 0.07 eV per atom and volumes by 1% on average. Its competing phases and elements may have used one too. Put on one zero, their energies agreed within 0.13 meV per atom in nine of ten, but about one magnetic run in fifty ended in another state."}, "notes": ["A learned potential took the relaxation's first steps, and DFT finished it. No distortion of lower symmetry was looked for, except any that an order of spins or orbitals brings, so the crystal may be unstable against one.", "The values with spin–orbit coupling rest on a further run, with no atom moved. All the others leave it out. In our tests on six compounds, our DFT code and VASP differed by 0.01 eV per atom on average in the coupling's effect on the formation energy.", "The hull is built from a list of measured and predicted phases of these elements, in the same method. Most of those were relaxed by a learned potential and then loosely by DFT, which in a few left the potential's cell as it was.", "In our tests the cohesive energies of 22 transition metals missed by 0.4 eV per atom on average, and a compound carries its elements' errors in proportion.", "The formation energy is relative to bcc Cs, fcc Pt and F₂ molecules.", "In our tests on compounds of Rh, Ir, Pd, Pt or Au with oxygen or a halogen, the gap in r²SCAN was typically 30 to 50% narrower than HSE06's, which may itself be too wide.", "With spin–orbit coupling a gap in r²SCAN is usually too narrow, so it needn't be nearer the real one than the gap without."], "structure": {"cell": {"a": 6.231, "c": 5.009}, "sites": [["Cs", "2d", "1/3", "2/3", 0.2944], ["Pt", "1a", 0, 0, 0], ["F", "6i", 0.1512, 0.8488, 0.7865]], "relaxed_in": "r²SCAN", "before_relaxation": {"source": "a calculated one from the Materials Project", "space_group": "P-3m1", "cell": {"a": 6.219, "c": 4.992}, "sites": [["Cs", "2d", "1/3", "2/3", 0.2951], ["Pt", "1a", 0, 0, 0], ["F", "6i", 0.1522, 0.8478, 0.7853]]}}, "values": {"formation_energy_eV_per_atom": -2.404, "energy_above_hull_meV_per_atom": 0, "cohesive_energy_eV_per_atom": 3.77, "band_gap_eV": 3.27, "gap_is_direct": false, "least_direct_gap_eV": 3.29, "density_g_per_cm3": 5.67, "volume_Å3_per_atom": 18.71, "magnetic_order": "none", "formation_energy_with_spin_orbit_eV_per_atom": -2.42, "band_gap_with_spin_orbit_eV": 3.03, "least_direct_gap_with_spin_orbit_eV": 3.04, "dimensions_of_bonding": 3, "is_polar": false, "nearest_neighbours_Å": {"Pt–F": 1.95, "Cs–F": 3.15}, "neighbours": {"Cs": "12 F (9 at 3.15 and 3 at 3.21 Å) [CsF₁₂ anticuboctahedron]", "Pt": "6 F at 1.95 Å [PtF₆ octahedron]", "F": "1 Pt at 1.95 Å and 4 Cs (3 at 3.15 and 1 at 3.21 Å)"}, "shortest_distances_of_other_pairs_Å": {"Cs–Pt": 3.89}, "lowest_mixture_of_other_formulas": [{"formula": "Cs3PtF7", "space_group": "P4/mbm", "share_of_atoms": 0.611, "formation_energy_eV_per_atom": -2.489, "structure_is_by_analogy": true}, {"formula": "CsPtF5", "space_group": "P2_12_12_1", "share_of_atoms": 0.389, "formation_energy_eV_per_atom": -2.091, "structure_is_by_analogy": true}], "energy_above_that_mixture_meV_per_atom": -70}, "measured": ["The measured refractive index is 1.542, for light polarised along c, on a powder (Swanson et al., NBS Circular 539, 1956).", "The measured refractive index is 1.568, for light polarised in the basal plane, on a powder (Swanson et al., NBS Circular 539, 1956)."], "notes_on_the_results": {"notes": ["Another structure of this formula, one from the Materials Project in space group Fm-3m, is level with the crystal, and its volume is about 9% larger.", "The relaxed crystal is itself among the listed phases, one from the Materials Project, and the Materials Project or the COD lists a sample in its space group.", "No moments survive from a start with parallel spins.", "The band gap is indirect, from L to M. The least direct gap lies at M."]}, "run_times": {"relaxation_and_ground_state": ["Our DFT code, r²SCAN single point, 3 runs (9 atoms): from 3 s (48 k-points) to 21 s (252 k-points) on 4 vCPUs (AMD EPYC), summing to 29 s.", "Our DFT code, r²SCAN relaxation (9 atoms, 80 k-points, 5 steps): 17 s on 4 vCPUs (AMD EPYC 7R43).", "Our DFT code, r²SCAN single point with band energies, 2 runs (9 atoms, 80 k-points): 5 s (bands at 52 k-points) and 7 s (bands at 17 k-points) on 4 vCPUs.", "Our DFT code, r²SCAN+SOC single point with band energies (9 atoms, 48 k-points, bands at 9 k-points): 11 s on 4 vCPUs (Intel Xeon 6975P-C).", "Our DFT code, r²SCAN+SOC single point with band energies (9 atoms, 48 k-points, with a search for the band edges over many further k-points): 6 s on 16 vCPUs (Intel Xeon).", "Together these used 6.2 vCPU-minutes."]}}